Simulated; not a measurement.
{"material": "amorphous SiO₂/largely crystalline HfO₂ with an oxide layer of 75% Ta and 25% Li", "family": "dipole layers between amorphous silica and largely crystalline hafnia", "design": {"dopant": "Li", "codopant": "Ta", "share": 75}, "added_cations_1e14_per_cm2": {"Li": 1.81, "Ta": 5.44}, "method": "Learned potentials made this structure. NEP89 quenched the two films, and PET-MAD relaxed them, and then, with every mass set to 25 u, melted the middle of the stack at 5000 K, held it at 3200 K for 4.5 ps, cooled it to 1400 K in 9 ps and then to 100 K, and relaxed it. r²SCAN at 500 eV (PAW, Γ point, dipole correction) then relaxed it for up to 12 steps, towards 0.12 eV/Å. Atoms tagged 0 stayed where the potentials put them, and those tagged 2 moved as one body. The undoped stacks' and crystalline oxides' values were calculated beforehand in the DFT code, with the same PAW files. A threshold shift is the vacuum step of a blank, which is the same stack with a layer of HfO₂, less this stack's.", "check_against_measurements": "This method missed its check: for six elements, differences between mean shifts were 0.32 V off, where 0.25 was allowed and predicting no change gives 0.44. That supports a large change's direction, and not its size. The other quantities are unchecked. No measured shift was compared for Li.", "limits": "There is no silicon channel, gate metal or fixed charge, and the layer was put at the interface by hand. The potentials have no explicit long-range electrostatics. PET-MAD's energies favour large dipoles more than r²SCAN's do, so it probably exaggerates differences between layers. The slab's free faces can set its gap. The melt's height is fixed by an assumed volume for each oxide, which the added thickness mostly repeats.", "note": "This is one small glass. Its step scatters from glass to glass by 0.6 to 1.2 V, depending on the layer, so only the mean of many is a prediction. A state's shares are as the DFT code divides it among the atoms, and another division would give other shares.", "zero_of_the_shifts": "The blank only adds HfO₂ to HfO₂, which should shift nothing, yet its vacuum step lies 0.26 ± 0.05 V from that of the stack with no layer, for an unknown cause. So the zero of these shifts is unsure by about that much, and those from the blank were mostly more negative than the measured ones.", "threshold_shift_of_all_cells_V": {"mean": -0.517, "standard_error": 0.08, "cells": 126, "mean_from_the_stack_with_no_layer": -0.257}, "r2SCAN": {"vacuum_step_hafnia_less_silica_eV": 1.488, "slab_gap_eV": 2.824, "highest_filled_state_shares": {"O": 0.95, "Si": 0.0, "Hf": 0.05, "Ta": 0.0, "Li": 0.0}, "lowest_empty_state_shares": {"O": 0.71, "Si": 0.28, "Hf": 0.0, "Ta": 0.0, "Li": 0.01}, "threshold_shift_V": -2.542, "largest_force_left_eV_per_angstrom": 0.623, "dopants": {"Li": {"effective_coordination_number": 3.25, "oxygen_bond_angstrom": 2.02, "share_of_its_oxygens_on_Si": 0.57, "share_of_its_oxygens_on_Hf": 0.43}, "Ta": {"effective_coordination_number": 4.83, "oxygen_bond_angstrom": 1.933, "share_of_its_oxygens_on_Si": 0.11, "share_of_its_oxygens_on_Hf": 0.81}}, "Si_O_Si_bridges": 46, "oxygens_on_one_Si": 4, "O_O_bonds": 0}, "structure_from_the_learned_potentials": {"cell_angstrom": [10.5, 10.5, 29.0], "elements": "O Si O O O Si Si Si Si O O Si O O Si O O Si O O O Si O O O O O Si Si Si O O O O O Si O Si O Si O O O Si Si O O O Si Si O O Si O Si O O O O O O Si O O Si O O O O O O Si Hf O O Hf O Hf O Hf O O Hf O Hf O O O O O Hf Hf Hf O O Hf O O O Hf O Hf O Hf O O O O Hf Hf Hf Hf O Hf O O O Hf O O O O O Hf O Hf O O O O Hf O O O O Hf O O O O O Hf O O O O O O O O O O Ta Ta Ta O O Li O O Li O Ta O O Ta O Ta", "tags": "000101101000011110101101111000110100010111000001100111101000011001010111222211211122221111112221221122221111221112222112212122111112211121222211111111111111111111111111", "positions_angstrom": [[9.705, 2.914, 5.141], [5.353, 4.503, 6.552], [2.316, 9.972, 5.666], [6.239, 3.52, 10.404], [0.91, 6.389, 7.481], [9.122, 5.881, 11.86], [5.225, 0.166, 12.782], [0.956, 6.766, 5.882], [1.412, 7.086, 11.492], [6.154, 0.969, 7.747], [7.594, 1.298, 5.579], [10.492, 2.656, 8.291], [0.578, 3.699, 7.196], [6.405, 9.714, 12.175], [4.946, 2.632, 10.846], [1.315, 7.256, 9.823], [2.249, 10.262, 10.161], [9.18, 1.547, 5.918], [5.445, 9.971, 9.764], [6.654, 5.392, 6.172], [5.561, 0.632, 16.962], [2.392, 9.972, 11.773], [1.204, 1.643, 8.669], [9.233, 9.72, 12.244], [8.03, 6.13, 12.99], [5.308, 1.655, 12.062], [7.79, 0.759, 14.101], [7.882, 5.614, 7.178], [3.874, 9.891, 6.202], [2.011, 6.292, 8.667], [0.033, 6.623, 12.161], [6.267, 6.184, 9.81], [5.508, 2.968, 6.035], [0.01, 1.515, 15.118], [10.183, 0.298, 5.568], [0.75, 9.684, 6.131], [4.953, 0.424, 5.5], [7.591, 7.062, 9.49], [9.308, 1.839, 7.516], [2.486, 4.491, 10.975], [10.197, 10.214, 9.897], [3.835, 3.704, 11.316], [0.666, 5.363, 5.059], [6.073, 1.426, 6.182], [3.725, 6.947, 6.364], [9.153, 5.271, 6.333], [5.13, 4.514, 8.173], [2.274, 4.864, 9.385], [10.238, 3.222, 11.18], [10.303, 4.247, 5.874], [4.221, 5.457, 5.907], [9.963, 3.384, 9.594], [1.068, 0.104, 9.117], [7.814, 0.58, 10.462], [6.306, 4.639, 9.266], [3.804, 10.355, 7.766], [9.896, 1.727, 11.624], [2.442, 7.147, 5.428], [4.506, 8.368, 6.127], [0.769, 9.697, 7.764], [0.193, 8.203, 5.665], [6.794, 9.828, 10.62], [3.196, 4.889, 15.068], [7.91, 7.113, 7.828], [4.909, 0.551, 8.716], [1.816, 8.5, 12.068], [7.689, 4.542, 8.399], [4.377, 1.831, 9.549], [3.37, 6.848, 7.961], [2.512, 5.926, 11.731], [8.822, 6.4, 10.318], [9.285, 0.335, 11.115], [0.917, 6.59, 23.502], [0.909, 2.588, 21.934], [0.917, 5.114, 22.118], [4.415, 1.336, 23.515], [7.96, 0.944, 19.174], [6.49, 1.575, 15.428], [2.666, 5.44, 23.934], [0.879, 8.191, 19.81], [9.289, 4.281, 11.882], [8.009, 6.587, 18.326], [6.164, 4.0, 22.408], [6.167, 0.188, 23.941], [0.913, 1.333, 23.514], [7.913, 10.367, 22.12], [9.501, 6.894, 15.707], [2.7, 8.982, 20.265], [0.409, 4.424, 17.836], [8.16, 3.845, 18.088], [4.777, 4.771, 16.308], [3.538, 0.248, 16.971], [7.915, 6.589, 23.505], [4.412, 7.837, 21.927], [0.915, 10.368, 22.113], [8.037, 2.862, 19.803], [2.664, 2.63, 23.889], [7.91, 2.59, 21.929], [4.762, 6.234, 18.003], [6.526, 5.374, 18.664], [6.167, 7.879, 23.882], [7.914, 1.338, 23.513], [4.416, 10.364, 22.126], [2.665, 3.998, 22.413], [0.16, 9.178, 18.034], [5.466, 1.433, 19.635], [2.005, 9.694, 16.087], [6.094, 6.759, 20.073], [6.165, 9.251, 22.41], [9.664, 9.254, 22.399], [9.569, 3.204, 16.631], [0.35, 8.313, 16.203], [8.417, 4.342, 15.321], [4.416, 6.584, 23.51], [2.659, 7.882, 23.88], [9.657, 2.634, 23.891], [7.911, 7.839, 21.92], [4.177, 7.558, 19.602], [3.056, 4.12, 17.505], [9.666, 5.445, 23.932], [4.414, 5.113, 22.119], [7.641, 9.287, 18.197], [9.665, 7.885, 23.87], [0.869, 4.965, 19.699], [4.412, 2.586, 21.929], [2.664, 9.25, 22.405], [9.726, 3.823, 20.319], [10.295, 1.627, 17.941], [5.438, 3.215, 15.145], [6.23, 9.218, 20.301], [7.946, 7.882, 19.765], [9.666, 0.19, 23.93], [6.165, 5.438, 23.933], [10.195, 6.575, 19.81], [4.492, 9.271, 18.299], [4.077, 2.947, 19.201], [2.66, 0.188, 23.933], [6.376, 3.977, 20.222], [7.914, 5.117, 22.117], [0.917, 7.839, 21.916], [6.162, 2.631, 23.884], [9.663, 4.002, 22.414], [3.082, 1.471, 18.337], [9.571, 9.11, 20.309], [7.561, 8.564, 9.988], [1.607, 6.811, 16.548], [8.166, 1.55, 16.609], [5.459, 3.665, 17.859], [0.258, 9.271, 14.343], [0.539, 4.002, 15.368], [2.301, 6.607, 19.478], [1.674, 0.559, 12.73], [1.752, 4.94, 16.372], [7.989, 6.124, 14.943], [8.722, 9.659, 14.142], [5.206, 0.353, 14.351], [2.881, 1.44, 15.359], [10.27, 8.185, 8.898], [6.335, 5.999, 15.821], [7.648, 8.241, 14.386], [3.656, 2.987, 14.441], [3.916, 9.93, 12.206], [9.176, 0.176, 17.782], [2.64, 3.945, 20.239], [9.154, 9.728, 16.091], [1.375, 0.486, 14.653], [1.287, 3.551, 11.486], [6.102, 10.397, 18.832]]}, "structure_after_r2SCAN": {"cell_angstrom": [10.5, 10.5, 29.0], "elements": "O Si O O O Si Si Si Si O O Si O O Si O O Si O O O Si O O O O O Si Si Si O O O O O Si O Si O Si O O O Si Si O O O Si Si O O Si O Si O O O O O O Si O O Si O O O O O O Si Hf O O Hf O Hf O Hf O O Hf O Hf O O O O O Hf Hf Hf O O Hf O O O Hf O Hf O Hf O O O O Hf Hf Hf Hf O Hf O O O Hf O O O O O Hf O Hf O O O O Hf O O O O Hf O O O O O Hf O O O O O O O O O O Ta Ta Ta O O Li O O Li O Ta O O Ta O Ta", "tags": "000101101000011110101101111000110100010111000001100111101000011001010111222211211122221111112221221122221111221112222112212122111112211121222211111111111111111111111111", "positions_angstrom": [[9.705, 2.914, 5.141], [5.353, 4.503, 6.552], [2.316, 9.972, 5.666], [6.219, 3.552, 10.403], [0.91, 6.389, 7.481], [9.12, 6.014, 11.933], [5.268, 0.209, 12.796], [0.956, 6.766, 5.882], [1.526, 7.056, 11.528], [6.154, 0.969, 7.747], [7.594, 1.298, 5.579], [10.492, 2.656, 8.291], [0.578, 3.699, 7.196], [6.45, 9.745, 12.178], [4.951, 2.627, 10.832], [1.364, 7.233, 9.871], [2.278, 10.212, 10.112], [9.18, 1.547, 5.918], [5.469, 9.97, 9.747], [6.654, 5.392, 6.172], [5.306, 1.083, 16.999], [2.484, 9.954, 11.726], [1.204, 1.643, 8.669], [9.256, 9.846, 12.284], [8.059, 6.427, 13.033], [5.382, 1.66, 12.014], [7.631, 1.025, 14.036], [7.882, 5.614, 7.178], [3.874, 9.891, 6.202], [2.011, 6.292, 8.667], [0.095, 6.681, 12.153], [6.312, 6.203, 9.817], [5.508, 2.968, 6.035], [-0.181, 1.379, 14.609], [10.183, 0.298, 5.568], [0.75, 9.684, 6.131], [4.953, 0.424, 5.5], [7.62, 7.107, 9.478], [9.308, 1.839, 7.516], [2.488, 4.479, 10.97], [10.225, 10.27, 9.969], [3.794, 3.637, 11.312], [0.666, 5.363, 5.059], [6.073, 1.426, 6.182], [3.725, 6.947, 6.364], [9.153, 5.271, 6.333], [5.13, 4.514, 8.173], [2.298, 4.862, 9.382], [10.171, 3.341, 11.178], [10.303, 4.247, 5.874], [4.221, 5.457, 5.907], [9.955, 3.428, 9.57], [1.072, 0.085, 9.1], [7.822, 0.63, 10.438], [6.31, 4.663, 9.266], [3.804, 10.355, 7.766], [9.844, 1.853, 11.63], [2.442, 7.147, 5.428], [4.506, 8.368, 6.127], [0.769, 9.697, 7.764], [0.193, 8.203, 5.665], [6.812, 9.874, 10.624], [2.965, 5.022, 15.08], [7.91, 7.113, 7.828], [4.909, 0.551, 8.716], [1.932, 8.478, 12.073], [7.689, 4.542, 8.399], [4.377, 1.834, 9.531], [3.37, 6.848, 7.961], [2.605, 5.89, 11.765], [8.869, 6.535, 10.362], [9.279, 0.445, 11.149], [0.636, 7.252, 23.576], [0.628, 3.25, 22.008], [0.636, 5.775, 22.192], [4.134, 1.998, 23.588], [7.796, 1.493, 19.166], [6.31, 1.842, 15.418], [2.386, 6.101, 24.008], [0.632, 8.762, 19.93], [9.21, 4.404, 11.875], [7.722, 7.121, 18.418], [5.883, 4.661, 22.482], [5.886, 0.85, 24.015], [0.632, 1.995, 23.588], [7.632, 11.028, 22.194], [9.238, 7.202, 15.965], [2.441, 9.587, 20.328], [0.138, 4.964, 17.909], [7.846, 4.342, 18.185], [4.558, 5.123, 16.321], [3.284, 0.662, 17.137], [7.634, 7.251, 23.579], [4.131, 8.499, 22.001], [0.634, 11.03, 22.187], [7.66, 3.386, 19.915], [2.383, 3.292, 23.962], [7.629, 3.251, 22.002], [4.454, 6.771, 18.067], [6.195, 5.977, 18.747], [5.886, 8.541, 23.956], [7.633, 2.0, 23.586], [4.135, 11.026, 22.199], [2.384, 4.659, 22.486], [0.013, 9.569, 18.104], [5.411, 2.08, 19.692], [1.862, 9.959, 16.217], [5.812, 7.385, 20.146], [5.884, 9.913, 22.484], [9.383, 9.916, 22.472], [9.205, 3.685, 16.833], [0.193, 8.557, 16.316], [8.214, 4.752, 15.356], [4.135, 7.246, 23.583], [2.378, 8.544, 23.953], [9.376, 3.295, 23.964], [7.63, 8.501, 21.994], [3.9, 8.144, 19.674], [2.826, 4.51, 17.578], [9.385, 6.106, 24.006], [4.133, 5.775, 22.193], [7.426, 9.812, 18.229], [9.384, 8.546, 23.943], [0.536, 5.54, 19.784], [4.131, 3.247, 22.003], [2.383, 9.912, 22.478], [9.38, 4.411, 20.376], [10.134, 2.038, 17.871], [5.255, 3.494, 15.24], [6.014, 9.853, 20.369], [7.724, 8.422, 19.854], [9.385, 0.851, 24.004], [5.884, 6.1, 24.007], [9.858, 7.182, 19.953], [4.296, 9.794, 18.41], [3.828, 3.489, 19.346], [2.379, 0.849, 24.007], [6.052, 4.604, 20.317], [7.634, 5.778, 22.191], [0.636, 8.5, 21.99], [5.881, 3.292, 23.957], [9.382, 4.663, 22.487], [2.915, 1.943, 18.492], [9.295, 9.8, 20.297], [7.602, 8.621, 9.97], [1.431, 7.03, 16.353], [7.97, 1.956, 16.581], [5.196, 4.194, 17.967], [0.232, 9.29, 14.414], [0.285, 4.057, 15.548], [1.974, 7.208, 19.503], [1.749, 0.526, 12.667], [1.508, 5.145, 16.394], [7.81, 6.535, 15.017], [8.741, 10.065, 14.221], [5.122, 0.471, 14.344], [2.68, 1.654, 15.357], [10.003, 8.329, 10.156], [6.114, 6.375, 15.828], [7.66, 8.623, 14.474], [3.444, 3.212, 14.571], [4.013, 9.941, 12.12], [9.075, 0.536, 17.898], [2.35, 4.56, 20.289], [9.103, 10.122, 16.17], [1.34, 0.507, 14.576], [1.22, 3.651, 11.495], [5.957, 10.987, 18.881]]}, "run_times": ["melt and quench of 2 cells with the learned potential PET-MAD, 64 runs (168 atoms): 2,199 to 11,601 s each on 4 vCPUs (AMD EPYC, Intel Xeon).", "r²SCAN relaxation, 127 runs (168 atoms): 124 to 690 s each on 16 vCPUs (AMD EPYC, Intel Xeon).", "HSE06 single point, 4 runs (168 atoms): 436 to 1,161 s each on 16 vCPUs (AMD EPYC, Intel Xeon)."]}